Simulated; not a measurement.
{"formula": "Fe10ZnAl5", "space_group": "I422", "property": "Bader charges", "method": {"name": "r²SCAN, with Bader's analysis of the density", "program": "our DFT code", "known_error": "In our tests on over 100 crystals, our DFT code's and VASP's mean charges of an element differed by 0.01 e in the median, and by about 0.3 e at most, in perchlorates, where our DFT code's match a calculation with all the electrons."}, "notes": ["Sites are numbered by element in the order of the structure's list, and are given only where an element's atoms differ by 0.05 e or more.", "A Bader charge is not an oxidation state: in a salt it's usually smaller, and in an alloy it also counts how the atoms share the space.", "Our own script averages the atoms' charges, and gives any maximum of the density on a bond between two like atoms of a non-metal or metalloid to those atoms.", "Electrons between the atoms, as in an electride, count as an atom's unless the density has a maximum there.", "The remaining notes are on the crystal's structure and ground state.", "r²SCAN puts the magnetic metals Cr, Fe and Co too low in energy beside many of their compounds, so one that has been made can seem unstable, most of all where that element is among its competing phases.", "r²SCAN can give a metal moments that are too large, or that the real one lacks, and can choose the wrong order."], "caution": "The crystal's structure or ground state is in some doubt; see the notes after the results.", "structure": {"cell": {"a": 9.334, "c": 4.652}, "sites": [["Fe", "4c", 0, 0.5, 0], ["Fe", "16k", 0.071, 0.2384, 0.2491], ["Zn", "2a", 0, 0, 0], ["Al", "2b", 0, 0, 0.5], ["Al", "8j", 0.1724, 0.6724, 0.25]], "relaxed_in": "r²SCAN", "starting_structure": "a calculated one from the Alexandria database"}, "values": {"mean_charges_e": {"Fe": -0.6, "Zn": -0.97, "Al": 1.39}, "charges_of_unlike_sites_e": {"Fe1": -0.3, "Fe2": -0.67, "Al1": 1.29, "Al2": 1.41}, "mean_basin_volumes_Å3": {"Fe": 14.8, "Zn": 15.7, "Al": 7.8}}, "ground_state": {"method": "r²SCAN", "program": "our DFT code", "energy_above_hull_meV_per_atom": 148, "magnetic_order": "antiferromagnetic", "kind_of_order_is_decided_in_this_method": false}, "notes_on_the_results": {"notes": ["The remaining notes are on the crystal's structure and ground state.", "The magnetic order is undecided, since the lowest states are too close to rank with confidence.", "In its magnetic order, a distortion strains the crystal by up to 0.5% and shifts atoms by up to 0.02 Å, which is averaged out in the structure that is given."]}, "run_times": {"this_property": ["Our DFT code, r²SCAN single point with Bader charges (32 atoms, 324 k-points, spin-polarised): 2.9 min on 16 vCPUs (AMD EPYC)."]}}